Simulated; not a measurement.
{"formula": "AgCu2AsTe4", "space_group": "I-42m", "property": "Raman spectrum", "method": {"name": "harmonic modes at Γ, from force constants by displacements in r²SCAN+rVV10", "program": "The DFT code, with our own scripts for the modes and their symmetries", "known_error": "In our tests on 8 metals, half of 23 measured Raman lines were met within 2.1%, but three were 13 to 15% off."}, "notes": ["Only a few kinds of bond are examined in naming a mode's motion, so it may also stretch others.", "The lines' areas aren't calculated.", "The k-points can move a metal's low modes far: in our tests a denser mesh raised one by half in one metal, and made a large imaginary one real in another.", "The values leave out spin–orbit coupling.", "The remaining notes are on the crystal's structure and ground state.", "r²SCAN+rVV10 puts Cu's and Ag's filled d levels too high, so such a compound's gap is typically 0.6 to 1.1 eV too narrow, and can close."], "caution": "Some of these results are doubtful; see the notes after them.", "values": {"lines_allowed_by_symmetry": 14, "strongest_line_cm-1": null, "strongest_line_percent_of_area": null, "strongest_line_efficiency_1e-9_per_cm_per_sr": null, "total_efficiency_1e-9_per_cm_per_sr": null, "lines": [{"frequency_cm-1": 33, "symmetry": "E", "kinetic_energy_and_motion": "Te 49%, Ag 31%, Cu 19%"}, {"frequency_cm-1": 62, "symmetry": "B1", "kinetic_energy_and_motion": "Cu 57%, Te 43%"}, {"frequency_cm-1": 65, "symmetry": "E", "kinetic_energy_and_motion": "Te 65%, Cu 16%, As 16%"}, {"frequency_cm-1": 67, "symmetry": "B2", "kinetic_energy_and_motion": "Ag 47%, Te 39%"}, {"frequency_cm-1": 118, "symmetry": "A1", "kinetic_energy_and_motion": "Te 100%"}, {"frequency_cm-1": 125, "symmetry": "E", "kinetic_energy_and_motion": "Ag 49%, Te 32%, Cu 17%"}, {"frequency_cm-1": 132, "symmetry": "B2", "kinetic_energy_and_motion": "Te 46%, Ag 34%, Cu 18%"}, {"frequency_cm-1": 137, "symmetry": "A1", "kinetic_energy_and_motion": "Te 100%"}, {"frequency_cm-1": 153, "symmetry": "B2", "kinetic_energy_and_motion": "Cu 64%, Te 31%; stretches Cu–Te"}, {"frequency_cm-1": 168, "symmetry": "E", "kinetic_energy_and_motion": "Cu 67%, Te 29%; stretches Cu–Te"}, {"frequency_cm-1": 177, "symmetry": "B1", "kinetic_energy_and_motion": "Te 57%, Cu 43%; stretches Cu–Te"}, {"frequency_cm-1": 185, "symmetry": "E", "kinetic_energy_and_motion": "Cu 54%, Te 37%; stretches Cu–Te"}, {"frequency_cm-1": 191, "symmetry": "E", "kinetic_energy_and_motion": "As 62%, Te 26%; stretches As–Te"}, {"frequency_cm-1": 200, "symmetry": "B2", "kinetic_energy_and_motion": "As 77%, Te 21%; stretches As–Te"}], "optical_modes_by_where_symmetry_allows_them": {"Raman": "2A1 + 2B1", "Raman and infrared": "4B2 + 6E", "neither Raman nor infrared": "A2"}}, "structure": {"cell": {"a": 6.131, "c": 11.72}, "sites": [["Ag", "2a", 0, 0, 0], ["Cu", "4d", 0, 0.5, 0.25], ["As", "2b", 0, 0, 0.5], ["Te", "8i", 0.243, 0.243, 0.3622]], "relaxed_in": "r²SCAN+rVV10", "starting_structure": "a calculated one from the Alexandria database"}, "ground_state": {"method": "r²SCAN+rVV10", "program": "dft", "energy_above_hull_meV_per_atom": 30, "magnetic_order": "none"}, "notes_on_the_results": {"notes": ["In r²SCAN+rVV10 the crystal has no gap, so any laser would be in resonance.", "A separate calculation of its harmonic spectrum, by frozen waves, found no imaginary mode at its own wavevectors."]}, "run_times": {"this_property": ["r²SCAN+rVV10 finite-difference Γ-point phonons with their ground state (8 atoms, 432 k-points): 5.6 min on 16 vCPUs (AMD EPYC)."]}}